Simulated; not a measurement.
{"defect": "a regular O atom, as a place where a carrier may trap itself", "place": "0.9 Å into the amorphous SiO₂ from interface 1, the Si face, (0001), of 4H-SiC under nitrided SiO₂", "stack": "nitrided SiO₂ on the polar faces of 4H-SiC", "series": ["regular sites of one stack as traps, in a stack of nitrided SiO₂ on the polar faces of 4H-SiC"], "model": "The clean cell has 283 atoms and is 11.1 × 11.1 Å in the plane. It repeats 15 Å of 4H-SiC and 12 Å of amorphous SiO₂, with no vacuum. In the plane the 4H-SiC has r²SCAN's lattice constant (a = 3.078 Å). The film is one small, fully bonded network of about 2.3 g/cm³, which stands in for the glass. It has five N atoms near interface 1, but its band edges and permittivity are taken as the pure oxide's. Interface 1 has six Si–O and five Si–N bonds to the film, with one C adatom on three Si. Interface 2 has three C–Si and three C–O bonds to the film, with eight threefold N atoms in place of C. The cell is one of 48 networks that were annealed by switching bonds under a model of springs, with three H atoms on chosen sorts of site. The learned potential PET-MAD relaxed the lowest, and r²SCAN chose among eight for a low energy, a clean gap, a small field in the channel and a usual density. The cell was aged until 47 anneals and pushes with PET-MAD proposed nothing that r²SCAN put 0.01 eV lower. r²SCAN then relaxed its atoms and its period. A real interface has many local structures, and this is only one.", "method": "Plane-wave PAW DFT in our DFT code, with waves that fade out about a cutoff of 510 eV and end at 561, the one k-point (¼, ¼, ¼) and 0.01 eV of Gaussian smearing. The meta-GGA r²SCAN and the screened hybrid HSE06 each relaxed all the atoms, at a fixed lattice. The learned potential PET-MAD, which knows no charge, relaxed 40 starts near this site and proposed 6 forms. Rough neutral single points, and then the relaxed states' orbitals, suggested which charges could be stable with the Fermi level between about -1.6 and 4.7 eV on HSE06's scale below. No charge past ±4 was tried, nor past ±2 in a cell that differs from the clean one only by an O atom or an added H. r²SCAN relaxed the likeliest forms, and some that were built by rule, with the charge +2, +1 or 0. In each charge that it held, it also relaxed any new form among the lowest two that another learned potential found from those forms and 32 or more distortions. That search had two rounds, whose starts and forms are counted together, repeats included. The second had more and other distortions, and handed up to twice as many forms to r²SCAN. HSE06 relaxed the lowest of them and further starts, with the charge +1 or 0. Each charge's lowest state was then solved again, in every functional, with a free spin and a search for lower electronic states. A charge counts only if it stays at the defect. Its periodic images are removed by this study's own solution of Komsa and Pasquarello's model, with a Gaussian charge and a fitted dipole between layers of calculated permittivity, lined up at the far atoms. As a check, HSE06 relaxed each state again in a cell of twice the area, without that search. A layer's band edges are calculated apart, in the same functional on a k-mesh, and lined up by the potential at its inner atoms. They are the bulk material's, and lack a thin layer's confinement, though a monolayer's are those of the lone sheet. A crystal's have r²SCAN's shift from spin–orbit coupling, which nothing else has, and a glass's lie in the tails of its bands. No energy has vibrations or temperature.", "known_errors": "Against 10 measured levels of dangling bonds at Si and SiC under SiO₂, HSE06 was 0.58 eV off on average (28% of the gap). That failed our check, as it did no better between like cases than predicting no change. On Si its +1/0 levels were on average 0.31 eV too low (28%), and its 0/−1 levels 0.13 eV too high (12%). On SiC those of a C adatom over a second-layer C, which may not be the measured centre, were 2.01 eV too high (62%). On the hollow site, which was tried afterwards, its +1/0 level was 0.43 eV too low (13%), and its 0/−1 level 0.92 eV too high (28%). Against 46 measured levels of main-group defects in bulk crystals, placed in the middle of such stacks' channels, HSE06 gave a value for 43, and was 0.13 eV off on average (7% of the gap). That missed our marks, but beat predicting no change between like cases. Against 24 measured levels of transition metals placed likewise, HSE06 was 0.18 eV off on average (13% of the gap). That passed our check. Against 9 measured levels in insulators, which are less surely assigned, HSE06 gave a value for 7, and was 0.54 eV off on average (8% of the insulator's calculated gap), mostly too low. That missed our marks, but beat predicting no change between like cases. Against 36 measured valence offsets at insulators, HSE06 was 0.73 eV off on average (36% of their size), mostly too low. That missed our marks, but beat predicting no change between like cases. HSE06's isotropic hyperfine couplings were a median of 22% from 9 measured ones. That missed our marks, but beat predicting no change between like cases. A 4×4 k-mesh moved r²SCAN's formation energies of seven defects by up to 0.03 eV (about 1%) in a stack on Si that is 12 Å wide, and a Si vacancy's by 0.18 eV (about 5%) in one of 11 Å. The search for forms had one round unless the method says two, and it can miss a lower one, above all in a glass. After one round, a harder search put some charge over 0.1 eV lower in r²SCAN in 18 of 70 random defects, by 0.55 eV on average (19% of those formation energies) and up to 1.3. After two, a third round did so in 8 of 50 others, by 0.47 eV on average (23% of those formation energies) and up to 1.0. A state with fewer than two unpaired electrons had our DFT code's light search for lower electronic states, and its standard one lowered none of 180 such states. In 139 defects, VASP's r²SCAN levels on the same structures differed by 0.02 eV on average (0.8% of the first layer's HSE06 gap).", "notes": ["The clean stack has this site as it stands, so the formation energies are only those of charging or reshaping it.", "None of the other charges that were tried gave HSE06 a deep level in that range. This cell can't show a shallow level.", "The defect may have further levels in its own layer's wider gap, since a charge whose orbital lies in the bands of 4H-SiC can't be kept on it here."], "conventions": "Edges, levels and orbitals count from each functional's own valence edge of 4H-SiC, where that layer comes nearest to the defect. A formation energy has the Fermi level there. Atoms keep their numbers in the clean stack. The near atoms' places count from the defect's centre, with z across the layers. Each is at its periodic image nearest that, so a bond may cross the cell's edge. An IAO charge is an atom's charge in our DFT code's intrinsic atomic orbitals.", "the_site_in_the_clean_stack_in_HSE06": {"atoms": [{"atom": "O251", "bonds_angstrom": ["Si 1.645", "Si 1.663"], "bond_angles_degrees": [122.5], "iao_charge": -0.9}]}, "band_edges_eV": {"HSE06": {"4H-SiC": {"valence": 0.0, "conduction": 3.13}, "amorphous SiO₂": {"valence": -2.55, "conduction": 4.92}}, "HISS": {"4H-SiC": {"valence": 0.0, "conduction": 3.67}, "amorphous SiO₂": {"valence": -2.93, "conduction": 5.61}}, "TASK": {"4H-SiC": {"valence": 0.0, "conduction": 2.96}, "amorphous SiO₂": {"valence": -2.39, "conduction": 6.11}}, "r²SCAN": {"4H-SiC": {"valence": 0.0, "conduction": 2.6}, "amorphous SiO₂": {"valence": -2.12, "conduction": 4.25}}, "G₀W₀ from HSE06, in the bulk crystal, on HSE06's scale, with no like correction to the defect's levels": {"known_error": "G₀W₀'s edges aren't shown to be better than the hybrids'. It has no vertex terms or vibrations, its gap of Si is 1.41 eV, or 26% over the 1.12 measured at room temperature, and a start from r²SCAN made seven crystals' gaps 6 to 15% narrower.", "4H-SiC": {"valence": -0.68, "conduction": 3.01}}}, "lowest held charges as the Fermi level rises through the gap of 4H-SiC": {"HSE06": ["0"], "HISS": ["0"], "TASK": ["0"], "r²SCAN": ["0"]}, "charge_states": [{"charge": "0", "formation_energy_eV": {"HSE06": 0.0, "HISS": 0.0, "r²SCAN": 0.0}, "in_HSE06": {"net_spin_moment_mu_B": 0, "atoms": [{"atom": "O251", "bonds_angstrom": {"Si199": 1.645, "Si180": 1.663}, "bond_angles_degrees": [122.5], "iao_charge": -0.9, "iao_charge_in_the_clean_stack": -0.9}], "largest_move_of_a_host_atom_angstrom": {"within 5 Å": 0.01, "beyond": 0.01}, "included_correction_for_periodic_images_eV": 0.0, "near_atoms_angstrom": {"O251": [0.0, 0.0, 0.0], "Si199": [-1.05, 1.11, 0.61], "Si180": [0.25, -0.19, -1.63], "O268": [-0.59, 2.54, -0.02], "O266": [-1.06, 1.22, 2.19], "C164": [-1.44, -0.73, -2.24], "O273": [1.24, -1.04, 2.25], "N188": [-2.68, 0.76, 0.11], "C159": [0.75, 1.52, -2.24], "Si205": [1.93, -1.96, 1.12], "C165": [1.56, -1.43, -2.19], "H183": [-1.83, -2.48, -0.13], "N186": [0.96, -2.96, 0.09], "Si169": [-2.72, 0.51, -1.63], "Si175": [-0.57, 2.71, -1.65], "Si177": [-1.85, -2.48, -1.61], "N185": [3.29, -1.31, 0.23]}}, "change of HSE06's formation energy in a cell of twice the area, eV": 0.0}], "charges_tried_and_not_held": {"HSE06": {"+1": "a hole lay in the stack's own filled states, wholly or in part"}, "r²SCAN": {"+2": "a hole lay in the stack's own filled states, wholly or in part", "+1": "a hole lay in the stack's own filled states, wholly or in part"}}, "run_times": ["r²SCAN relaxation in our DFT code (283 atoms): 42 s on 16 vCPUs (AMD EPYC).", "search of the defect's forms with the learned potential PET-MAD, 2 runs (283 atoms): 293 to 403 s each on 16 vCPUs (AMD EPYC).", "r²SCAN single point with a search for lower states in our DFT code (283 atoms): 96 s on 16 vCPUs (AMD EPYC).", "r²SCAN rough single points on the proposed forms in our DFT code (283 atoms): 92 s on 16 vCPUs (Intel Xeon 6975P-C).", "r²SCAN relaxation in our DFT code, 4 runs (283 atoms): 11 to 23 s each on one H100.", "relaxations with a learned potential, and not DFT, 2 runs (283 atoms): 8 to 15 s each on one shared H100.", "r²SCAN single point with a search for lower states in our DFT code (283 atoms): 11 s on one H100.", "HSE06 relaxation in our DFT code (283 atoms): 272 s on 16 vCPUs (AMD EPYC).", "HSE06 single point with a search for lower states in our DFT code, 2 runs (283 atoms): 34 to 39 s each on one H100.", "HSE06 relaxation in our DFT code, 3 runs (283 to 566 atoms): 13 to 25 s each on one H100.", "HISS single point with a search for lower states in our DFT code (283 atoms): 46 s on one H100.", "HISS single point with a search for lower states in our DFT code (283 atoms): 56 s on one H200.", "TASK single point with a search for lower states in our DFT code (283 atoms): 12 s on one H100.", "TASK single point with a search for lower states in our DFT code (283 atoms): 86 s on 16 vCPUs (AMD EPYC).", "HSE06 relaxation in our DFT code (566 atoms): 36 s on one H200."]}